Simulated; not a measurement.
{"formula": "NbW4Mo", "space_group": "C2/m", "property": "Bader charges", "method": {"name": "r²SCAN, with Bader's analysis of the density", "program": "our DFT code", "known_error": "In our tests on over 100 crystals, our DFT code's and VASP's mean charges of an element differed by 0.01 e in the median, and by about 0.3 e at most, in perchlorates, where our DFT code's match a calculation with all the electrons."}, "notes": ["A Bader charge is not an oxidation state: in a salt it's usually smaller, and in an alloy it also counts how the atoms share the space.", "Our own script averages the atoms' charges, and gives any maximum of the density on a bond between two like atoms of a non-metal or metalloid to those atoms.", "Electrons between the atoms, as in an electride, count as an atom's unless the density has a maximum there.", "The values leave out spin–orbit coupling."], "values": {"mean_charges_e": {"Nb": 0.82, "W": -0.21, "Mo": 0.03}, "mean_basin_volumes_Å3": {"Nb": 13.4, "W": 17.0, "Mo": 15.4}}, "structure": {"cell": {"a": 9.554, "b": 4.506, "c": 5.506, "beta": 125.17}, "sites": [["Nb", "2a", 0, 0, 0], ["W", "4i", 0.3313, 0, 0.6647], ["W", "4i", 0.3353, 0, 0.1684], ["Mo", "2c", 0, 0, 0.5]], "relaxed_in": "r²SCAN", "starting_structure": "a calculated one from the Alexandria database"}, "ground_state": {"method": "r²SCAN", "program": "our DFT code", "energy_above_hull_meV_per_atom": 7, "magnetic_order": "none"}, "run_times": {"this_property": ["Our DFT code, r²SCAN single point with Bader charges (6 atoms, 972 k-points): 55 s on 4 vCPUs (AMD EPYC)."]}}